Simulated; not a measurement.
{"formula": "SrFe4Si6", "space_group": "I-42m", "property": "plasma frequency and Fermi velocity", "method": {"name": "r²SCAN", "program": "The DFT code and BoltzTraP2 26.3.1", "known_error": "In our tests on 28 metals, its plasma frequencies missed the measured ones by 13% in the median and were mostly too high, most of all in the magnets Fe and FeSn, at 1.7 and 2.6 times the measured."}, "notes": ["BoltzTraP2 interpolated the bands from 300 irreducible k-points. The sums over the Fermi surface are at 300 K, without spin–orbit coupling, averaged over magnetic domains. The plasma frequency is Drude's, unscreened. All electrons are taken to have one mean free path λ, which isn't calculated. Correlations that make electrons heavier are left out.", "These are the figures of the magnetic order that is given, and can change much with that order.", "The remaining notes are on the crystal's structure and ground state.", "r²SCAN puts the magnetic metals Cr, Fe and Co too low in energy beside many of their compounds, so one that has been made can seem unstable, most of all where that element is among its competing phases.", "r²SCAN can give a metal moments that are too large, or that the real one lacks, and can choose the wrong order."], "caution": "Some of these results are doubtful; see the notes after them.", "structure": {"cell": {"a": 6.142, "c": 8.439}, "sites": [["Sr", "2a", 0, 0, 0], ["Fe", "8i", 0.1569, 0.1569, 0.4094], ["Si", "4c", 0, 0.5, 0], ["Si", "8i", 0.1877, 0.1877, 0.6991]], "relaxed_in": "r²SCAN", "starting_structure": "a guess, made by putting other elements into a known structure and scaling its cell"}, "values": {"plasma_frequency_eV": 0.26, "rms_fermi_velocity_1e5_m_per_s": 1.06, "resistivity_times_mean_free_path_1e-16_ohm_m2": 824, "lowest_plasma_frequency_eV": 0.25, "highest_plasma_frequency_eV": 0.28, "resistivity_times_mean_free_path_along_best_axis_1e-16_ohm_m2": 712, "resistivity_times_mean_free_path_along_worst_axis_1e-16_ohm_m2": 894}, "ground_state": {"method": "r²SCAN", "program": "dft", "energy_above_hull_meV_per_atom": 224, "magnetic_order": "antiferromagnetic"}, "notes_on_the_results": {"notes": ["The plasma frequency is 0.25 eV in the ab plane and 0.28 along c, with a root mean square of 0.26. On their own k-mesh, these sums have 0.034 states per eV and atom at the Fermi level.", "The resistivity times λ is 894 × 10⁻¹⁶ Ω m² in the ab plane and 712 along c, with a harmonic mean of 824.", "A plasma frequency under 0.2 eV may be mostly the k-mesh's noise.", "In this method it has few carriers, whose number rests on a slight overlap of the bands, so these figures are only rough.", "The remaining notes are on the crystal's structure and ground state.", "In its magnetic order, a distortion strains the crystal by up to 0.6% and shifts atoms by up to 0.10 Å, which is averaged out in the structure that is given."]}, "run_times": {"this_property": ["r²SCAN single point with band energies, 5 runs (22 atoms, 108 k-points, spin-polarised): from 36 s (bands at 54 k-points) to 2.6 min (bands at 320 k-points) on 16 vCPUs (AMD EPYC), summing to 7.9 min.", "BoltzTraP2, band interpolation and Boltzmann transport, 3 runs (22 atoms, 12 bands): from 3 s (54 irreducible k-points) to 4 s (300 irreducible k-points) on 4 vCPUs (Intel Xeon), summing to 10 s.", "Together these used 2.1 vCPU-hours."]}}